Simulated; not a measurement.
{"formula": "ZnCoFe4O8", "space_group": "F-43m", "property": "refractive index and optical absorption", "method": {"name": "r²SCAN+U by independent particles, moved to HSE06's gap, without excitons, local fields, phonons or spin–orbit coupling", "program": "dft", "known_error": "We have no test on magnets, and in our tests on 54 other crystals with direct gaps over 1.2 eV, it missed the refractive index measured below the gap by 3% on average."}, "notes": ["In a magnet one shift for all transitions is crude, and those within an ion's own shell, which colour many such crystals, are missing.", "The onsets share the error of HSE06's gap. In our tests on 44 magnetic insulators of 3d metals, HSE06 missed the measured gap, mostly an edge of absorption, by 0.7 eV on average, and was usually too wide.", "The remaining notes are on the crystal's structure and ground state.", "In our tests on oxides, the gap in r²SCAN with a U missed measured ones by 0.5 eV on average, and was about as often too wide as too narrow.", "r²SCAN+U can choose the wrong magnetic order, or give one to a crystal that really has none."], "caution": "Some of these results are doubtful; see the notes after them.", "values": {"refractive_index_at_long_wavelengths": 2.19, "electronic_permittivity": 4.79, "refractive_index_at_589_nm": 2.3, "abbe_number": null, "onset_of_direct_absorption_at_1_per_μm_eV": 2.95, "onset_above_band_gap_eV": 1.07, "onset_of_direct_absorption_at_10_per_μm_eV": 3.45, "direct_absorption_at_589_nm_per_μm": 0, "efficiency_of_an_ideal_solar_cell_0.5_μm_thick_by_direct_absorption_percent": 4.2}, "structure": {"cell": {"a": 8.453}, "sites": [["Zn", "4a", 0, 0, 0], ["Co", "4c", 0.25, 0.25, 0.25], ["Fe", "16e", 0.6248, 0.6248, 0.6248], ["O", "16e", 0.3848, 0.3848, 0.3848], ["O", "16e", 0.8652, 0.8652, 0.8652]], "relaxed_in": "r²SCAN+U (U = 2.3 eV on Co and 2.5 eV on Fe)", "starting_structure": "a calculated one from the Materials Project"}, "ground_state": {"method": "r²SCAN+U", "program": "dft", "energy_above_hull_meV_per_atom": 6, "magnetic_order": "ferrimagnetic"}, "notes_on_the_results": {"notes": ["Every transition is moved up by 0.69 eV, which makes the least direct gap 2.63 eV, as in HSE06. The band gap in HSE06 is 1.88 eV, and without a phonon or the flip of a spin nothing is absorbed between the two.", "The transition across r²SCAN+U's least direct gap, at Γ, is weak: its Kane energy 2|p|²/m is 0.13 eV, as a mean over polarisations. Several states lie at each end, and the Kane energy is summed over those at one end. The first transition at that point whose mean Kane energy is 1 eV or more lies 0.75 eV higher.", "Direct absorption that is under 1 per μm, but can still matter in a thick piece, begins at the least direct gap of 2.63 eV.", "Up to 10 eV, the mean ε₂, smoothed, has peaks of 4.0 at 4.5 eV, 6.4 at 5.3 eV, 5.9 at 6.3 eV and 2.3 at 8.8 eV.", "The index rises by 0.1112 from 656 to 486 nm, for an Abbe number of 11.7, which doesn't count, since the crystal absorbs at or near those wavelengths.", "Sunlight (AM1.5G) offers 17.5 mA/cm² above the band gap of 1.88 eV, of which a film 500 nm thick on a mirror, with no reflection at its front, absorbs 3.0 by direct transitions. With only the radiative loss of a perfect absorber with that gap, a film's efficiency would be 4.2%.", "The remaining notes are on the crystal's structure and ground state.", "Learned potentials relaxed some other structures of this formula and put them higher, and DFT didn't calculate them, so one may still be lower."]}, "run_times": {"this_property": ["HSE06 single point with band energies (14 atoms, 4×4×4 k-mesh, bands at 1 k-point, spin-polarised): 98 s on 16 vCPUs (Intel Xeon).", "r²SCAN+U single point with independent-particle optics, 2 runs (14 atoms, 7×7×7 k-mesh, spin-polarised): 62 s (1 k-point for the optics, 45 empty bands) and 6.1 min (62 empty bands) on 4 vCPUs (AMD EPYC).", "Together these used 55 vCPU-minutes."]}}